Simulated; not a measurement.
{"formula": "BaSi6ON8", "space_group": "Imm2", "property": "point defect", "of": {"defect": "N vacancy", "site": ["N", "4c", 0.2282, 0, 0.4356]}, "method": {"name": "DD-RSH-CAM supercell at one k-point, with the atoms held where r²SCAN left them after a search in PBEsol, and corrected for its size", "program": "VASP 6.6.1, with our DFT code for the band gap and the permittivities, and pydefect 0.10.1 for the correction", "known_error": "Seven anion vacancies' levels were 0.2 eV from measured ones on average."}, "notes": ["The remaining notes are on the crystal's structure and ground state.", "The gap in r²SCAN is typically 20 to 30% too narrow, by our tests."], "caution": "Some of these results are doubtful; see the notes after them.", "values": {"host_band_gap_eV": 6.73, "stable_charges": null, "transition_levels": [{"charges": "+3/+1", "above_valence_band_eV": null, "below_conduction_band_eV": null}, {"charges": "+1/-1", "above_valence_band_eV": 4.38, "below_conduction_band_eV": 2.34}, {"charges": "-1/-2", "above_valence_band_eV": 5.68, "below_conduction_band_eV": 1.05}, {"charges": "-2/-3", "above_valence_band_eV": 6.19, "below_conduction_band_eV": 0.53}]}, "structure": {"cell": {"a": 8.12, "b": 9.717, "c": 4.841}, "sites": [["Ba", "2a", 0, 0, 0], ["Si", "4d", 0, 0.339, 0.4615], ["Si", "8e", 0.1959, 0.3406, 0.9653], ["O", "2b", 0, 0.5, 0.379], ["N", "4c", 0.2282, 0, 0.4356], ["N", "4d", 0, 0.3121, 0.8111], ["N", "8e", 0.1747, 0.2776, 0.3037]], "relaxed_in": "r²SCAN", "starting_structure": "a calculated one from the Materials Project"}, "ground_state": {"method": "r²SCAN", "program": "our DFT code", "energy_above_hull_meV_per_atom": 0, "magnetic_order": "none"}, "notes_on_the_results": {"notes": ["Charges from +3 to −3 were calculated, in a supercell of 64 atoms whose images lie 9.5 Å apart. There, at one mean-value k-point, away from Γ, VASP relaxed 21 defect structures with PBEsol, and then, with r²SCAN, the best at each charge that the defect held. A relaxation stops, often at its first step in the second functional, once it is predicted to gain under 4 meV more in the first or 8 meV in the second, and that gain is counted. One that runs out of steps may have up to 50 meV left. The size correction (after Kumagai and Oba) uses a static permittivity of 11.3 to 11.9 by axis. Of three sites it is on the one that is lowest at a charge of +3, by 1.88 and 1.99 eV in PBEsol. Its other charges were started only there, and on another site its levels may differ.", "VASP then ran DD-RSH-CAM on seven of the defect's structures and on the perfect cell, with the atoms held. Those are the states that were stable in r²SCAN or might become so, and the hybrid hasn't tested any other charge. The valence-band top is the perfect cell's highest level, moved by r²SCAN's step from its k-point to the true top, and the gap of 6.7 eV is DD-RSH-CAM's by our DFT code. DD-RSH-CAM's share of exact exchange falls from 100% at short range to 25% at long range, which is the inverse of the crystal's electronic permittivity, and is half way between at 0.3 Å.", "The study in r²SCAN has these doubts. At a charge of +3, but for the move of the valence-band top to HSE06's, holes are bound hardly more deeply than in the perfect crystal, if at all, and may lie on the host. So that charge isn't counted. With the Fermi level at the valence-band top, O on N's site and a distant vacancy of O together cost 1.7 eV less, so there this vacancy may turn into such a pair. A separate search, for the crystal's doping limits, found this defect lower, with a formation energy at the valence-band top of 11.01 eV at a charge of −2, 16.13 eV at −3 and 22.47 eV at −4, though perhaps on another site. So a stable charge or a level may be missing or wrong here. Whether a charge more positive than +1 is stable isn't known, since that turns on an energy that this method can't give. The hybrid ran only on its structures, so a level beside a charge of +3 isn't settled here either.", "As the Fermi level rises through the gap, the defect's charge seems to go from +3 to +1, then −1, then −2, then −3. (+3/+1) isn't settled, and came out 1.41 eV above the valence-band top and 5.31 eV below the conduction-band bottom. It takes more than one electron at once (negative U), and there the charge +2 lies 0.17 eV higher. (+1/−1) lies 4.38 eV above the valence-band top and 2.34 eV below the conduction-band bottom. It takes more than one electron at once, but there the charge 0 lies 0.00 eV higher, so near that a negative U isn't shown. (−1/−2) lies 5.68 eV above the valence-band top and 1.05 eV below the conduction-band bottom. (−2/−3) lies 6.19 eV above the valence-band top and 0.53 eV below the conduction-band bottom.", "Counting from the valence-band top, the study from r²SCAN's energies, in HSE06's gap of 5.6 eV, has (+3/+1) at 0.61 eV; (+1/0) at 3.71 eV; (0/−1) at 3.90 eV; (−1/−2) at 4.92 eV; (−2/−3) at 5.38 eV. That puts (+3/+1) 5.01 eV, (+1/0) 1.92 eV, (0/−1) 1.73 eV, (−1/−2) 0.70 eV and (−2/−3) 0.25 eV below HSE06's conduction-band bottom. Not all of that study's levels are settled.", "At a charge of +3, its 2 nearest Si (at first 1.67 Å away) move about 0.55 Å outwards. At a charge of +1, its 2 nearest Si (at first 1.67 Å away) move about 0.05 Å inwards. At a charge of −1, its 2 nearest Si (at first 1.67 Å away) move about 0.1 Å outwards. At a charge of −2, with one unpaired electron and 53% of the atoms' spin on two Ba, its 2 nearest Si (at first 1.67 Å away) move by under 0.05 Å on average. At a charge of −3, its 2 nearest Si (at first 1.67 Å away) move about 0.1 Å inwards.", "In the study in r²SCAN, the last electron at a charge of −3 is bound hardly more deeply, if at all, than one that traps itself in the perfect crystal, which gains perhaps 0.47 eV with its self-interaction avoided. So it may belong or pass to the host, and that charge may not be stable. In our tests on nine oxides of Zn, Cd or main-group metals, DD-RSH-CAM's gap was always wider than the measured one, by 0.7 eV on average. So this gap may be too wide, and levels may lie nearer one edge or both than is given."]}, "run_times": {"this_property": ["Our DFT code, r²SCAN DFPT permittivity and Born charges with their ground state (16 atoms, 45 k-points, further k-points of its own for the field's response): 12 s on 16 vCPUs (AMD EPYC).", "Our DFT code, RPA@r²SCAN dielectric matrix at one q-point with its ground state (16 atoms, 3 k-points, 797 empty bands, 150 eV screening cutoff): 20 s on 16 vCPUs (AMD EPYC).", "Our DFT code, DD-RSH-CAM single point (16 atoms, 32 k-points): 41 s on 16 vCPUs (AMD EPYC).", "Our DFT code, DD-RSH-CAM's screened stand-in single point with band energies (16 atoms, 32 k-points, bands at 3 k-points): 68 s on 16 vCPUs (AMD EPYC).", "Our DFT code, r²SCAN single point (16 atoms, 45 k-points): 7 s on 4 vCPUs (AMD EPYC).", "Our DFT code, HSE06 single point with band energies (16 atoms, 32 k-points, bands at 3 k-points): 35 s on 16 vCPUs (AMD EPYC).", "Our DFT code, r²SCAN single point with band energies (16 atoms, 108 k-points, bands at 4 k-points): 18 s on 4 vCPUs (AMD EPYC).", "Our DFT code, r²SCAN DFPT Γ-point phonons, permittivity and Born charges with their ground state (16 atoms, 45 k-points, further k-points of its own for the field's response): 31 s on 16 vCPUs (AMD EPYC).", "pydefect, finite-size charge corrections, 30 runs: 2 to 3 s each on 4 vCPUs, summing to 69 s.", "Its runs, timed or not, include those on the perfect crystal, and the semilocal search for the defect's structures."]}}